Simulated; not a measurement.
{"series": "Mo adatoms on faces of Pd", "what_changes": "the face", "about": "These values are gathered from the members' own records, and the series may have further members that aren't given here. A pair of members is compared in the methods that have both. The methods disagree on it if two put it in opposite orders, each by more than any stated margin, and it's otherwise too close to tell if one is within that margin. Signs are counted likewise. A percentage is null where the mean size is within the margin. Agreement between methods doesn't show that they're right.", "quantities": [{"quantity": "barrier for hopping, in the easiest direction, in eV", "methods_and_checks": ["Plane-wave PAW in the DFT code. Sites and paths were searched on a learned potential that was corrected to each member's first method, and were converged in every semilocal one, while any hybrid's values are single points. A barrier for hopping is the highest saddle on the lowest route that was found from the adatom's lowest site to a copy of it, less that site's energy. On flat faces, mostly of metals, r²SCAN+rVV10's barriers have a median error of 26% against 87 measurements, which misses our mark of 20%."], "members": [{"member": "Pd(100)", "note": "Its own record lists a doubt, and the adatom is only metastable on the surface. A rearranged structure has an adsorption energy of -7.20 eV in PBEsol.", "PBEsol": 1.859, "r²SCAN+rVV10": 1.423, "RPBE": 1.541}, {"member": "Pd(111)", "note": "Its own record lists a doubt.", "PBEsol": 0.103, "r²SCAN+rVV10": 0.079, "RPBE": 0.072}], "agreement": {"margin": 0.02, "all methods": {"on_each_member's_sign": {"agree": 2, "disagree": 0}, "on_each_pair's_order": {"agree": 1, "disagree": 0}}, "r²SCAN+rVV10 against PBEsol": {"on_each_member's_sign": {"agree": 2, "disagree": 0}, "on_each_pair's_order": {"agree": 1, "disagree": 0}, "mean_difference": -0.23, "mean_absolute_difference_as_percent_of_the_mean_size": 23.4, "mean_absolute_difference_in_changes_between_members_as_percent_of_their_mean_size": 23.5}, "RPBE against PBEsol": {"on_each_member's_sign": {"agree": 2, "disagree": 0}, "on_each_pair's_order": {"agree": 1, "disagree": 0}, "mean_difference": -0.175, "mean_absolute_difference_as_percent_of_the_mean_size": 17.8, "mean_absolute_difference_in_changes_between_members_as_percent_of_their_mean_size": 16.3}}}, {"quantity": "adsorption energy, in eV", "methods_and_checks": ["Plane-wave PAW in the DFT code. Sites and paths were searched on a learned potential that was corrected to each member's first method, and were converged in every semilocal one, while any hybrid's values are single points. An adsorption energy is from the clean slab and the free atom, and is negative where the atom binds. Against 26 measured adsorption energies of metal atoms, nearly all on metals, r²SCAN+rVV10's median error is 26% (0.53 eV; always guessing the measured median gives 15%), and it binds too strongly in 21. That misses our mark of 10%."], "members": [{"member": "Pd(100)", "note": "Its own record lists a doubt, and the adatom is only metastable on the surface. A rearranged structure has an adsorption energy of -7.20 eV in PBEsol.", "PBEsol": -5.866, "r²SCAN+rVV10": -4.578, "RPBE": -4.335}, {"member": "Pd(111)", "note": "Its own record lists a doubt.", "PBEsol": -4.704, "r²SCAN+rVV10": -3.509, "RPBE": -3.292}], "agreement": {"margin": 0.02, "all methods": {"on_each_member's_sign": {"agree": 2, "disagree": 0}, "on_each_pair's_order": {"agree": 1, "disagree": 0}}, "r²SCAN+rVV10 against PBEsol": {"on_each_member's_sign": {"agree": 2, "disagree": 0}, "on_each_pair's_order": {"agree": 1, "disagree": 0}, "mean_difference": 1.24, "mean_absolute_difference_as_percent_of_the_mean_size": 23.5, "mean_absolute_difference_in_changes_between_members_as_percent_of_their_mean_size": 8.0}, "RPBE against PBEsol": {"on_each_member's_sign": {"agree": 2, "disagree": 0}, "on_each_pair's_order": {"agree": 1, "disagree": 0}, "mean_difference": 1.47, "mean_absolute_difference_as_percent_of_the_mean_size": 27.8, "mean_absolute_difference_in_changes_between_members_as_percent_of_their_mean_size": 10.2}}}]}